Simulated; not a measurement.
{"formula": "ScV4Mn5", "space_group": "P4/mmm", "property": "relaxed structure and formation energy", "method": {"name": "r²SCAN", "program": "dft", "known_error": "On magnetic metals in our tests, it missed measured formation enthalpies by 0.08 eV per atom and volumes by 2% on average. Its competing phases and elements may have used any of our builds. Put on one zero, their energies agreed within 0.13 meV per atom in nine of ten, but about one magnetic run in fifty ended in another state."}, "notes": ["The hull is built from a list of measured and predicted phases of these elements, in the same method. Most of those were relaxed by a learned potential and then loosely by DFT, which in a few left the potential's cell as it was.", "In our tests the cohesive energies of 22 transition metals missed by 0.4 eV per atom on average, and a compound carries its elements' errors in proportion.", "The states at the Fermi level are averaged over about 0.1 eV.", "A label such as V1 counts that element's sites, in the structure's order.", "The formation energy is relative to hcp Sc (ferromagnetic in r²SCAN, unlike the real metal; the moments lower that metal by about 40 meV per Sc atom), bcc V and antiferromagnetic δ-Mn (lower in r²SCAN than its usual form).", "Our list of phases has no other structure of this formula, so none was compared.", "r²SCAN can give a metal moments that are too large, or that the real one lacks, and can choose the wrong order.", "r²SCAN's large moments on V or Mn made several metals' volumes over 5% too large in our tests."], "structure": {"cell": {"a": 3.043, "c": 15.765}, "sites": [["Sc", "1a", 0, 0, 0], ["V", "2g", 0, 0, 0.2146], ["V", "2g", 0, 0, 0.4056], ["Mn", "1d", 0.5, 0.5, 0.5], ["Mn", "2h", 0.5, 0.5, 0.1301], ["Mn", "2h", 0.5, 0.5, 0.3127]], "relaxed_in": "r²SCAN", "before_relaxation": {"source": "a guess, made by putting other elements into a known structure and scaling its cell", "space_group": "P4/mmm", "cell": {"a": 2.957, "c": 14.867}, "sites": [["Sc", "1a", 0, 0, 0], ["V", "2g", 0, 0, 0.1994], ["V", "2g", 0, 0, 0.4], ["Mn", "1d", 0.5, 0.5, 0.5], ["Mn", "2h", 0.5, 0.5, 0.108], ["Mn", "2h", 0.5, 0.5, 0.3033]]}}, "values": {"formation_energy_eV_per_atom": -0.175, "energy_above_hull_meV_per_atom": 25, "cohesive_energy_eV_per_atom": 4.06, "band_gap_eV": 0.0, "states_at_fermi_level_per_eV_per_atom": 0.77, "unenhanced_sommerfeld_coefficient_mJ_per_K2_per_mol_of_atoms": 1.82, "density_g_per_cm3": 5.95, "volume_Å3_per_atom": 14.6, "magnetic_order": "ferrimagnetic", "kind_of_order_is_decided_in_this_method": true, "net_moment_μB_per_formula_unit": 4.77, "dimensions_of_bonding": 3, "is_polar": false, "nearest_neighbours_Å": {"V–Mn": 2.53, "Sc–Mn": 2.97}, "neighbours": {"Sc": "8 Mn at 2.97 Å, 4 Sc at 3.04 Å and 2 V at 3.38 Å", "V1": "8 Mn (4 at 2.53 and 4 at 2.65 Å), 5 V (1 at 3.01 and 4 at 3.04 Å) and 1 Sc at 3.38 Å", "V2": "8 Mn (4 at 2.60 and 4 at 2.62 Å) and 6 V (1 at 2.98, 1 at 3.01 and 4 at 3.04 Å)", "Mn1": "8 V at 2.62 Å and 6 Mn (2 at 2.95 and 4 at 3.04 Å)", "Mn2": "4 V at 2.53 Å, 5 Mn (1 at 2.88 and 4 at 3.04 Å) and 4 Sc at 2.97 Å", "Mn3": "8 V (4 at 2.60 and 4 at 2.65 Å) and 6 Mn (1 at 2.88, 1 at 2.95 and 4 at 3.04 Å)"}, "lowest_mixture_of_other_formulas": [{"formula": "VMn", "space_group": "Pm-3m", "share_of_atoms": 0.8, "formation_energy_eV_per_atom": -0.224, "structure_is_from": "the Materials Project"}, {"formula": "ScMn2", "space_group": "Fd-3m", "share_of_atoms": 0.15, "formation_energy_eV_per_atom": -0.138, "structure_is_by_analogy": true}, {"formula": "Sc", "share_of_atoms": 0.05}], "energy_above_that_mixture_meV_per_atom": 25}, "notes_on_the_results": {"notes": ["DFT reaches this structure both by itself and after a learned potential has taken the relaxation's first steps. No distortion of lower symmetry was looked for, except any that an order of spins or orbitals brings, so the crystal may be unstable against one."]}, "run_times": {"relaxation_and_ground_state": ["The learned potential PET-OMat, first guess at the structure, which DFT may not use (10 atoms): 7 s on 4 vCPUs (AMD EPYC).", "r²SCAN single point, 2 runs (10 atoms, 64 k-points, spin-polarised): 25 to 26 s each on 4 vCPUs (AMD EPYC).", "r²SCAN relaxation, 6 runs (10 atoms, spin-polarised): from 14 s (288 k-points, 5 steps) to 49 s (288 k-points, 9 steps) on 16 vCPUs (AMD EPYC), summing to 2.8 min.", "r²SCAN relaxation, 2 runs (10 atoms, spin-polarised): 17 s (98 k-points, 2 steps) and 33 s (128 k-points, 6 steps) on 4 vCPUs (AMD EPYC).", "r²SCAN single point, 70 runs (10 atoms, spin-polarised): from 16 s to 63 s (both of those: 324 k-points, light settings) on 4 vCPUs (AMD EPYC), summing to 44 min.", "r²SCAN single point, 8 runs (20 atoms, spin-polarised, light settings): from 16 s (162 k-points) to 68 s (196 k-points) on 16 vCPUs (AMD EPYC), summing to 3.8 min.", "r²SCAN single point with band energies (10 atoms, 576 k-points, bands at 162 k-points, spin-polarised): 23 s on 16 vCPUs (AMD EPYC).", "Together these used 4.9 vCPU-hours."]}}